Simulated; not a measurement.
{"formula": "Cu3Au", "space_group": "Pm-3m", "property": "the elastic constants, and the bulk, shear and Young's moduli", "method": {"name": "small strains, starting from the crystal as relaxed in r²SCAN", "program": "our DFT code", "run_in": "r²SCAN", "as_run": ["Our DFT code strained the relaxed crystal, in r²SCAN."], "in_general": "The cell is strained slightly along each independent direction, its atoms are relaxed, and the elastic constants are read from the stresses, in the ground state's own method and magnetic order. The moduli are Hill's means for a dense polycrystal at 0 K. They say how a perfect crystal gives at first, and nothing of when it yields or breaks. Our DFT code, VASP or ABINIT gives the forces and stresses, and our own scripts fit the constants to them. Outside our DFT code they also relax the atoms, and they correct VASP's stress for its cutoff.", "caveats": ["It also exists as a random alloy. This is the ordered form, which has the same cubic axes."]}, "notes": ["Our DFT code strained the relaxed crystal, in r²SCAN."], "structure": {"cell": {"a": 3.734}, "sites": [["Cu", "3c", 0, 0.5, 0.5], ["Au", "1a", 0, 0, 0]], "relaxed_in": "r²SCAN", "starting_structure": "a measured one from the Crystallography Open Database"}, "values": {"bulk_modulus_in_GPa": 161, "shear_modulus_in_GPa": 52, "Young's_modulus_in_GPa": 140}, "notes_on_the_results": {"notes": ["Elastic constants in GPa (atoms relaxed under strains of about 2%): C₁₁ = 201, C₁₂ = 141, C₄₄ = 74.0.", "A polycrystal, by Hill's mean: bulk modulus 161 GPa, shear modulus 51.5 GPa, Young's modulus 140 GPa, Poisson's ratio 0.36."]}, "run_times": {"this_calculation": ["Our DFT code, r²SCAN relaxation in a fixed cell for the elastic constants, 2 runs (4 atoms, 20×20×20 k-mesh, 1 step): 20 to 25 s each on 16 vCPUs (AMD EPYC)."]}}